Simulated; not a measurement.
{"formula": "ScZr2TaC4", "space_group": "P2/m", "property": "relaxed structure and formation energy", "method": {"name": "r²SCAN", "program": "dft", "known_error": "On alloys and other crystals with few anions or none in our tests, it missed measured formation enthalpies by 0.05 eV per atom and volumes by 1.5% on average. Its competing phases and elements may have used any of our builds. Put on one zero, their energies agreed within 0.13 meV per atom in nine of ten, but about one magnetic run in fifty ended in another state."}, "notes": ["A learned potential took the relaxation's first steps, and DFT finished it. No distortion of lower symmetry was looked for, except any that an order of spins or orbitals brings, so the crystal may be unstable against one.", "The values with spin–orbit coupling rest on a further run, with no atom moved. All the others leave it out.", "The hull is built from a list of measured and predicted phases of these elements, in the same method. Most of those were relaxed by a learned potential and then loosely by DFT, which in a few left the potential's cell as it was.", "In our tests the cohesive energies of 22 transition metals missed by 0.4 eV per atom on average, and a compound carries its elements' errors in proportion.", "The states at the Fermi level are averaged over about 0.1 eV.", "A label such as Zr1 counts that element's sites, in the structure's order.", "Our list of phases has no other structure of this formula, so none was compared."], "structure": {"cell": {"a": 5.644, "b": 3.269, "c": 5.67, "beta": 109.26}, "sites": [["Sc", "1a", 0, 0, 0], ["Zr", "1e", 0.5, 0.5, 0], ["Zr", "1g", 0.5, 0, 0.5], ["Ta", "1f", 0, 0.5, 0.5], ["C", "2m", 0.2397, 0, 0.7401], ["C", "2n", 0.2451, 0.5, 0.2579]], "relaxed_in": "r²SCAN", "before_relaxation": {"source": "a calculated one from the Alexandria database", "space_group": "P2/m", "cell": {"a": 5.659, "b": 3.278, "c": 5.685, "beta": 109.27}, "sites": [["Sc", "1a", 0, 0, 0], ["Zr", "1e", 0.5, 0.5, 0], ["Zr", "1g", 0.5, 0, 0.5], ["Ta", "1f", 0, 0.5, 0.5], ["C", "2m", 0.2391, 0, 0.7404], ["C", "2n", 0.2444, 0.5, 0.257]]}}, "values": {"formation_energy_eV_per_atom": -0.887, "energy_above_hull_meV_per_atom": 29, "cohesive_energy_eV_per_atom": 7.62, "band_gap_eV": 0.0, "states_at_fermi_level_per_eV_per_atom": 0.14, "unenhanced_sommerfeld_coefficient_mJ_per_K2_per_mol_of_atoms": 0.32, "density_g_per_cm3": 7.68, "volume_Å3_per_atom": 12.34, "magnetic_order": "none", "formation_energy_with_spin_orbit_eV_per_atom": -0.886, "band_gap_with_spin_orbit_eV": 0.0, "states_at_fermi_level_with_spin_orbit_per_eV_per_atom": 0.14, "dimensions_of_bonding": 3, "is_polar": false, "nearest_neighbours_Å": {"Ta–C": 2.25, "Sc–C": 2.31, "Zr–C": 2.31}, "neighbours": {"Sc": "6 C (2 at 2.31 and 4 at 2.32 Å), 6 Zr (4 at 3.26 and 2 at 3.27 Å), 2 Sc at 3.27 Å and 4 Ta at 3.27 Å [ScC₆ octahedron]", "Zr1": "6 C (4 at 2.36 and 2 at 2.37 Å), 4 Sc at 3.26 Å, 6 Zr at 3.27 Å and 2 Ta at 3.27 Å [ZrC₆ octahedron]", "Zr2": "6 C at 2.31 Å, 4 Ta at 3.26 Å, 6 Zr at 3.27 Å and 2 Sc at 3.27 Å [ZrC₆ octahedron]", "Ta": "6 C (2 at 2.25 and 4 at 2.27 Å), 6 Zr (4 at 3.26 and 2 at 3.27 Å), 2 Ta at 3.27 Å and 4 Sc at 3.27 Å [TaC₆ octahedron]", "C1": "2 Ta at 2.27 Å, 1 Sc at 2.31 Å and 3 Zr (1 at 2.31 and 2 at 2.36 Å)", "C2": "1 Ta at 2.25 Å, 3 Zr (2 at 2.31 and 1 at 2.37 Å) and 2 Sc at 2.32 Å"}, "lowest_mixture_of_other_formulas": [{"formula": "ZrC", "space_group": "Fm-3m", "share_of_atoms": 0.5, "formation_energy_eV_per_atom": -1.003, "structure_is_from": "the Materials Project"}, {"formula": "ScTaC2", "space_group": "R-3m", "share_of_atoms": 0.5, "formation_energy_eV_per_atom": -0.829, "structure_is_from": "OQMD"}], "energy_above_that_mixture_meV_per_atom": 29}, "notes_on_the_results": {"notes": ["Through its 6 C, Sc shares edges with 2 Sc, 6 Zr and 4 Ta, and corners with 6 Zr. Through its 6 C, Zr1 shares edges with 4 Sc, 6 Zr and 2 Ta, and corners with 6 Ta. Through its 6 C, Zr2 shares edges with 2 Sc, 6 Zr and 4 Ta, and corners with 6 Sc. Through its 6 C, Ta shares edges with 4 Sc, 6 Zr and 2 Ta, and corners with 6 Zr.", "The formation energy is relative to hcp Sc (ferromagnetic in r²SCAN, unlike the real metal; the moments lower that metal by about 40 meV per Sc atom), ω-Zr (lower in r²SCAN than its usual form), bcc Ta and graphite.", "No lower state came from starting with parallel spins.", "Its electrons could fill whole bands, but these overlap the next by at least 1.52 eV."]}, "run_times": {"relaxation_and_ground_state": ["The learned potential PET-MAD, first guess at the structure, which DFT may not use (8 atoms): 12 s on 4 vCPUs (AMD EPYC).", "r²SCAN single point, 4 runs (8 atoms): from 9 s (96 k-points, spin-polarised) to 17 s (336 k-points, spin-polarised, light settings) on 4 vCPUs (AMD EPYC), summing to 51 s.", "r²SCAN single point (8 atoms, 864 k-points): 10 s on 16 vCPUs (AMD EPYC).", "r²SCAN relaxation, 2 runs (8 atoms): 8 s (384 k-points, 5 steps) and 15 s (864 k-points, 4 steps) on 16 vCPUs (AMD EPYC).", "r²SCAN single point with band energies (8 atoms, 420 k-points, bands at 540 k-points): 9 s on 16 vCPUs (AMD EPYC).", "r²SCAN single point with density of states (8 atoms, 225 k-points, 1,800-point k-mesh for the density of states): 10 s on 16 vCPUs (AMD EPYC).", "r²SCAN+SOC single point with density of states (8 atoms, 225 k-points, 1,800-point k-mesh for the density of states): 37 s on 16 vCPUs (AMD EPYC).", "Together these used 28 vCPU-minutes."]}}